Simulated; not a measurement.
{"formula": "BaDy2CuO5", "space_group": "Pnma", "property": "the electronic and static permittivities, Born charges and optical vibrations at Γ", "method": {"name": "the dielectric response, starting from the crystal as relaxed in revPBE", "program": "our DFT code", "run_in": "revPBE", "as_run": ["Our DFT code calculated the response to a field and the vibrations at Γ by perturbation theory in revPBE, for the relaxed crystal, in its magnetic order and averaged over that order's domains."], "by_quantity": ["birefringence: revPBE, of the electrons alone, at long wavelengths; in size", "refractive index: revPBE, of the electrons alone, at long wavelengths"], "in_general": "Perturbation theory gives the electronic permittivity and, except in most magnets, the Born charges. Where it can't take the ground state's functional, another stands in. Harmonic vibrations give the ions' part. Against measurements, r²SCAN's electronic permittivity was typically 5% off (HSE06's 2%), at worst 31% high or 66% low, and the top frequency 3%. Across 120 crystals, r²SCAN's static permittivity was typically 4% off below 20, and 21% above. Our DFT code gives the electrons' response and force constants. A repeat uses VASP. Our own scripts take slopes where runs give only forces or Berry phases, impose symmetry and sum rules, find the modes, and apply Gonze and Lee's formulas.", "caveats": ["In our tests r²SCAN's ε∞ was 7% above measurement in GaAs, but 29% in Cu₂O, whose band edge has d states.", "Our PAW files hold the 4f electrons of Dy in the core, as those of a trivalent ion, so its 4f moments and levels are left out unless a method treats that shell by name."]}, "notes": ["Our DFT code calculated the response to a field and the vibrations at Γ by perturbation theory in revPBE, for the relaxed crystal, in its magnetic order and averaged over that order's domains."], "caution": "Some of these results are doubtful; see the notes after them.", "values": {"electronic_permittivity": 6.26, "static_permittivity": 24.5, "refractive_index": 2.502, "birefringence": 0.487, "lowest_optical_vibration_at_Γ_in_cm⁻¹": 53, "highest_vibration_at_Γ_without_the_longitudinal_shift_in_cm⁻¹": 560, "highest_vibration_at_Γ_with_the_longitudinal_shift_in_cm⁻¹": 561}, "structure": {"cell": {"a": 12.318, "b": 5.736, "c": 7.317}, "sites": [["Ba", "4c", 0.095, 0.25, 0.0663], ["Dy", "4c", 0.2139, 0.25, 0.611], ["Dy", "4c", 0.4264, 0.25, 0.8958], ["Cu", "4c", 0.3384, 0.25, 0.2782], ["O", "4c", 0.402, 0.25, 0.5844], ["O", "8d", 0.0692, 0.5056, 0.6586], ["O", "8d", 0.2283, 0.0039, 0.3536]], "relaxed_in": "revPBE", "starting_structure": "a measured one from the Crystallography Open Database"}, "notes_on_the_results": {"notes": ["Electronic permittivity ε∞, with the ions held: 6.80 along a, 7.18 along b and 4.81 along c, with a mean of 6.26. Well below the gap and above the vibrations, the mean gives a refractive index of 2.502, and the birefringence is 0.487. In revPBE, whose gaps are usually too narrow, the least direct gap is only 0.88 eV, so the index and the figures that follow from it may be too large. In our tests r²SCAN's ε∞ was 7% above measurement in GaAs, but 29% in Cu₂O, whose band edge has d states.", "Born charges in e, as means over directions, with their range over an element's sites: Ba +2.83, Dy +3.67 to +4.20, Cu +1.51, O −2.65 to −2.39.", "Static permittivity, with the ions free and the cell held: 22.8 along a, 25.8 along b and 24.9 along c, with a mean of 24.5. Of the 18.2 that the ions add to the mean, 2.49 comes from the vibration at 238 cm⁻¹ (kinetic energy 54% O, 33% Dy and 12% Cu), 2.41 from that at 76 cm⁻¹ (75% Ba and 14% Dy) and 2.23 from that at 177 cm⁻¹ (60% O, 21% Dy and 20% Cu). The polar vibrations' mean frequency, weighted by what each adds and taken over inverse squares, is 126 cm⁻¹.", "Optical vibrations at Γ, without the longitudinal shift, run from 53 to 560 cm⁻¹, and number 105. The lowest one's kinetic energy is 72% Ba and 22% Dy, and the highest one's 100% O. With the field that a long polar wave brings, the highest frequency in any direction is 561 cm⁻¹."], "on_the_method": {"caveats": ["In revPBE, whose gaps are usually too narrow, the least direct gap is only 0.88 eV, so the index and the figures that follow from it may be too large."]}}, "run_times": {"this_calculation": ["Our DFT code, revPBE DFPT Γ-point phonons, permittivity and Born charges with their ground state (72 atoms, 32 k-points, 144-point k-mesh for the field's response in a reduced basis, spin-polarised): 12 h on 32 vCPUs (AMD EPYC)."]}}